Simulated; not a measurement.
{"formula": "NbNiRhZn", "space_group": "I-4m2", "property": "electric field gradients and quadrupole couplings", "method": {"name": "r²SCAN", "program": "our DFT code", "known_error": "In our tests on 74 crystals, 83 quadrupole couplings of various elements lay typically 10% from the measured ones, and within 25% four times in five, though small ones can be far off."}, "notes": ["The gradients are for atoms at rest. Vzz is the tensor's principal value of largest size. A coupling is the size of eQVzz/h, for the isotope's tabulated quadrupole moment Q (Stone, IAEA, INDC(NDS)-0833, 2021).", "The gradient at Ni is less sure than the known error says. In our repeats of gradients over 0.3 × 10²¹ V/m² that passed our other checks, our DFT code's and VASP's sizes differed by over a quarter at 17 of 48 sites of Ni and 12 of 44 of Ir, against 4% of all others."], "caution": "Some of these results are doubtful; see the notes after them.", "structure": {"cell": {"a": 3.884, "c": 7.281}, "sites": [["Nb", "2a", 0, 0, 0], ["Ni", "2c", 0, 0.5, 0.25], ["Rh", "2d", 0, 0.5, 0.75], ["Zn", "2b", 0, 0, 0.5]], "relaxed_in": "r²SCAN", "starting_structure": "a calculated one from the Alexandria database"}, "values": {"sites": {"Nb": {"Vzz_1e21_V_per_m2": 1.13, "asymmetry": 0.0, "Vzz_axis": "along c", "isotope": "93Nb", "quadrupole_coupling_size_MHz": 8.72, "highest_NQR_line_MHz": 1.45}, "Ni": {"Vzz_1e21_V_per_m2": -3.99, "asymmetry": 0.0, "isotope": "61Ni", "quadrupole_coupling_size_MHz": 15.6, "highest_NQR_line_MHz": 7.81}, "Rh": {"Vzz_1e21_V_per_m2": -3.68, "asymmetry": 0.0}, "Zn": {"Vzz_1e21_V_per_m2": 0.87, "asymmetry": 0.0, "isotope": "67Zn", "quadrupole_coupling_size_MHz": 2.57, "highest_NQR_line_MHz": 0.771}}}, "ground_state": {"method": "r²SCAN", "program": "our DFT code", "energy_above_hull_meV_per_atom": 30, "magnetic_order": "none"}, "notes_on_the_results": {"notes": ["By Löwdin's projections, Nb's d orbitals hold 4.51 electrons, and dxy + dx²−y² − (dxz + dyz)/2 − dz² is +0.15, with z along the axis of Vzz. These counts move charge from anions to cations, so they compare only between sites with like neighbours, and to about 0.03 electron. A positive imbalance makes Vzz more positive, but uneven p orbitals, which aren't counted, often outweigh it.", "At Ni, Rh and Zn, a coarser mesh of k-points may change the gradient by up to a quarter, or by 0.04 × 10²¹ V/m² where it is small."]}, "run_times": {"this_property": ["Our DFT code, r²SCAN single point with electric field gradients (4 atoms, 21,296 k-points): 36 s on 16 vCPUs (AMD EPYC).", "Our DFT code, r²SCAN single point with electric field gradients (4 atoms, 7,776 k-points): 61 s on 4 vCPUs (AMD EPYC).", "Our DFT code, r²SCAN single point (4 atoms, 3,888 k-points): 44 s on 4 vCPUs (AMD EPYC).", "Together these used 17 vCPU-minutes."]}}